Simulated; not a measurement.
{"formula": "Zr2AgGe2", "space_group": "P4/mbm", "property": "orbital make-up of the electronic states", "method": {"name": "r²SCAN, with Löwdin's projections of the states", "program": "our DFT code", "known_error": "In our tests on 61 crystals, our DFT code and VASP agreed within 0.05 eV on a centre and 1 point on a share nine times in ten, but another choice of orbitals often changes a share by 10 to 60% of itself, and typically moves a centre by 0.1 eV, or by 0.3 for an early metal's d and 0.7 for a metal's p."}, "notes": ["Our DFT code projects the states on free atoms' orbitals, made orthogonal by Löwdin's method, and our own script averages over energy, so counts and shares are approximate.", "A shell's centre is the mean energy of the middle 80% of its filled states, over all its element's atoms, and its marks are the means around their 10% and 90% points. Its count includes its share of the bonds, so a formally empty shell has one too.", "Energies are from the Fermi level, and states are counted down to −12 eV, or −17 for Zr 4d, Ge 4s and Ge 4p. A shell may have gaps between its marks, so its centre is a mean and needn't be a level. Weight in a distant band can pull a mark far out, and the centre too.", "Densities of states are of both spins, and are converged to about 5%, except beside narrow peaks and in dips. Those at the Fermi level are averaged over about 0.1 eV, so beside a steep edge they take in its tail.", "The rest of the states lies in shells that aren't named, such as most elements' outer s, or in no orbital, as between the atoms. Most metals' empty p shells aren't projected on, so their neighbours' counts and shares take in part of that weight."], "values": {"filled_shells": {"Zr 4d": {"electrons_per_atom": 3.2, "centre_eV": -2.49, "lower_mark_eV": -6.9, "upper_mark_eV": -0.5}, "Ag 4d": {"electrons_per_atom": 9.7, "centre_eV": -5.55, "lower_mark_eV": -6.2, "upper_mark_eV": -4.1}, "Ge 4s": {"electrons_per_atom": 1.3, "centre_eV": -9.68, "lower_mark_eV": -11.4, "upper_mark_eV": -5.4}, "Ge 4p": {"electrons_per_atom": 3.0, "centre_eV": -3.76, "lower_mark_eV": -6.9, "upper_mark_eV": -1.5}}, "states_at_the_fermi_level_per_eV_per_atom": 0.3, "mean_states_per_eV_per_atom_in_ranges_from_the_fermi_level": {"−1.5 to 0 eV": 0.41, "−0.3 to 0 eV": 0.28, "0 to 0.3 eV": 0.39, "0 to 1.5 eV": 0.62}, "shares_at_the_fermi_level_percent": {"Zr 4d": 77, "Ge 4p": 13, "Ag 4d": 3, "Ge 4s": 1, "the rest": 6}, "states_at_the_fermi_level_per_eV_per_atom_of_its_element": {"Zr 4d": 0.57, "Ag 4d": 0.044, "Ge 4s": 0.006, "Ge 4p": 0.099}}, "structure": {"cell": {"a": 6.903, "c": 3.894}, "sites": [["Zr", "4g", 0.178, 0.678, 0], ["Ag", "2b", 0, 0, 0.5], ["Ge", "4h", 0.3736, 0.8736, 0.5]], "relaxed_in": "r²SCAN", "starting_structure": "a calculated one from the Alexandria database"}, "ground_state": {"method": "r²SCAN", "program": "our DFT code", "energy_above_hull_meV_per_atom": 112, "magnetic_order": "none"}, "notes_on_the_results": {"notes": ["Within 1.5 eV of the Fermi level the density of states, per eV and atom and averaged over about 0.1 eV, is highest (0.82) at +0.75 eV. It stays above half of that from +0.18 to +1.43 eV. Within 1.5 eV of the Fermi level it is lowest (0.27) at −0.25 eV."]}, "run_times": {"this_property": ["Our DFT code, r²SCAN single point with density of states (10 atoms, 225 k-points, 1,700-point k-mesh for the density of states): 22 s on 16 vCPUs (Intel Xeon)."]}}